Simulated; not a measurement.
{"formula": "La2PtCuZn4", "space_group": "Amm2", "property": "relaxed structure and formation energy", "method": {"name": "r²SCAN", "program": "dft", "known_error": "On alloys and other crystals with few anions or none in our tests, it missed measured formation enthalpies by 0.05 eV per atom and volumes by 1.5% on average. Its competing phases and elements may have used any of our builds. Put on one zero, their energies agreed within 0.13 meV per atom in nine of ten, but about one magnetic run in fifty ended in another state."}, "notes": ["A learned potential took the relaxation's first steps, and DFT finished it. No distortion of lower symmetry was looked for, except any that an order of spins or orbitals brings, so the crystal may be unstable against one.", "The values with spin–orbit coupling rest on a further run, with no atom moved. All the others leave it out.", "The hull is built from a list of measured and predicted phases of these elements, in the same method. Most of those were relaxed by a learned potential and then loosely by DFT, which in a few left the potential's cell as it was.", "In our tests the cohesive energies of 22 transition metals missed by 0.4 eV per atom on average, and a compound carries its elements' errors in proportion.", "The states at the Fermi level are averaged over about 0.1 eV.", "A label such as La1 counts that element's sites, in the structure's order.", "The formation energy is relative to double hcp La, fcc Pt, fcc Cu and hcp Zn.", "Our list of phases has no other structure of this formula, so none was compared."], "structure": {"cell": {"a": 7.205, "b": 4.356, "c": 9.939}, "sites": [["La", "2a", 0, 0, 0], ["La", "2b", 0.5, 0, 0.142], ["Pt", "2a", 0, 0, 0.2839], ["Cu", "2b", 0.5, 0, 0.8541], ["Zn", "4c", 0.1963, 0, 0.7173], ["Zn", "4c", 0.3159, 0, 0.4265]], "relaxed_in": "r²SCAN", "before_relaxation": {"source": "a calculated one from the Open Quantum Materials Database", "space_group": "Amm2", "cell": {"a": 7.378, "b": 4.306, "c": 10.007}, "sites": [["La", "2a", 0, 0, 0], ["La", "2b", 0.5, 0, 0.1368], ["Pt", "2a", 0, 0, 0.2849], ["Cu", "2b", 0.5, 0, 0.8486], ["Zn", "4c", 0.1988, 0, 0.7168], ["Zn", "4c", 0.3137, 0, 0.423]]}}, "values": {"formation_energy_eV_per_atom": -0.543, "energy_above_hull_meV_per_atom": 34, "cohesive_energy_eV_per_atom": 3.46, "band_gap_eV": 0.0, "states_at_fermi_level_per_eV_per_atom": 0.41, "unenhanced_sommerfeld_coefficient_mJ_per_K2_per_mol_of_atoms": 0.97, "density_g_per_cm3": 8.5, "volume_Å3_per_atom": 19.49, "magnetic_order": "none", "formation_energy_with_spin_orbit_eV_per_atom": -0.537, "band_gap_with_spin_orbit_eV": 0.0, "states_at_fermi_level_with_spin_orbit_per_eV_per_atom": 0.42, "dimensions_of_bonding": 3, "is_polar": true, "nearest_neighbours_Å": {"Cu–Zn": 2.58, "Pt–Zn": 2.68, "La–Pt": 2.82, "La–Cu": 2.86}, "neighbours": {"La1": "3 Pt (1 at 2.82 and 2 at 3.06 Å), 10 Zn (2 at 3.15, 4 at 3.23 and 4 at 3.38 Å), 2 La at 3.87 Å and 2 Cu at 3.88 Å", "La2": "3 Cu (1 at 2.86 and 2 at 3.03 Å), 10 Zn (2 at 3.12, 4 at 3.18 and 4 at 3.33 Å), 2 Pt at 3.87 Å and 2 La at 3.87 Å", "Pt": "6 Zn at 2.68 Å and 3 La (1 at 2.82 and 2 at 3.06 Å)", "Cu": "6 Zn (2 at 2.58 and 4 at 2.65 Å) and 3 La (1 at 2.86 and 2 at 3.03 Å)", "Zn1": "1 Cu at 2.58 Å, 2 Pt at 2.68 Å, 4 Zn (1 at 2.83, 1 at 3.02 and 2 at 3.13 Å) and 5 La (1 at 3.15, 2 at 3.18 and 2 at 3.38 Å)", "Zn2": "2 Cu at 2.65 Å, 4 Zn (1 at 2.65, 1 at 3.02 and 2 at 3.13 Å), 1 Pt at 2.68 Å and 5 La (1 at 3.12, 2 at 3.23 and 2 at 3.33 Å)"}, "lowest_mixture_of_other_formulas": [{"formula": "LaCu2Zn3", "space_group": "P6/mmm", "share_of_atoms": 0.375, "formation_energy_eV_per_atom": -0.313, "structure_is_by_analogy": true}, {"formula": "LaPtZn", "space_group": "Pnma", "share_of_atoms": 0.375, "formation_energy_eV_per_atom": -0.972, "structure_is_by_analogy": true}, {"formula": "LaZn4", "space_group": "Cmcm", "share_of_atoms": 0.156, "formation_energy_eV_per_atom": -0.372, "structure_is_from": "the Materials Project"}, {"formula": "LaZn2", "space_group": "Imma", "share_of_atoms": 0.094, "formation_energy_eV_per_atom": -0.4, "structure_is_from": "the Materials Project"}], "energy_above_that_mixture_meV_per_atom": 34}, "notes_on_the_results": {"notes": ["No lower state came from starting with parallel or opposed spins."]}, "run_times": {"relaxation_and_ground_state": ["The learned potential PET-MAD, first guess at the structure, which DFT may not use (8 atoms): 9 s on 4 vCPUs (Intel Xeon).", "r²SCAN single point, 9 runs (8 atoms): from 11 s (240 k-points, light settings) to 34 s (600 k-points) on 4 vCPUs (AMD EPYC), summing to 3.2 min.", "r²SCAN single point, 4 runs (16 atoms, spin-polarised, light settings): from 19 s to 36 s (both of those: 120 k-points) on 16 vCPUs (AMD EPYC), summing to 1.9 min.", "r²SCAN relaxation, 2 runs (8 atoms): 12 s (240 k-points, 6 steps) and 23 s (600 k-points, 5 steps) on 16 vCPUs (AMD EPYC).", "r²SCAN single point with band energies (8 atoms, 288 k-points, bands at 244 k-points): 19 s on 16 vCPUs (AMD EPYC).", "r²SCAN single point with density of states (8 atoms, 108 k-points, 864-point k-mesh for the density of states): 24 s on 4 vCPUs (AMD EPYC).", "r²SCAN+SOC single point with density of states (8 atoms, 108 k-points, 864-point k-mesh for the density of states): 37 s on 16 vCPUs (AMD EPYC).", "Together these used 69 vCPU-minutes."]}}